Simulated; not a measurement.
{"formula": "Li2MnIrO6", "space_group": "C2", "property": "relaxed structure and formation energy", "method": {"name": "r²SCAN+U (U = 1.7 eV on Mn)", "program": "dft", "known_error": "On oxides and halides with a U in our tests, it missed measured formation enthalpies by 0.03 eV per atom and volumes by 1% on average. Its competing phases and elements may have used any of our builds. Put on one zero, their energies agreed within 0.13 meV per atom in nine of ten, but about one magnetic run in fifty ended in another state."}, "notes": ["A learned potential took the relaxation's first steps, and DFT finished it. No distortion of lower symmetry was looked for, except any that an order of spins or orbitals brings, so the crystal may be unstable against one.", "The values with spin–orbit coupling rest on a further run, with no atom moved and the spins started along c. All the others leave it out.", "The hull is built from a list of measured and predicted phases of these elements, in the same method. Most of those were relaxed by a learned potential and then loosely by DFT, which in a few left the potential's cell as it was.", "The energies of the metals with a U, and of O₂, F₂ and Cl₂, each have a shift that is fitted to measured formation enthalpies.", "A label such as Li1 counts that element's sites, in the structure's order.", "The formation energy is relative to bcc Li, Mn's fitted energy, fcc Ir and O₂'s fitted energy.", "Our list of phases has no other structure of this formula, so none was compared.", "Its gap is called direct or indirect in the zone of the magnetic cell, which is twice as large as the crystal's primitive cell and folds its bands.", "The magnetic orders were compared without spin–orbit coupling, which is strong on Ir, and can change which is lowest.", "r²SCAN+U can choose the wrong magnetic order, or give one to a crystal that really has none."], "caution": "Some of these results are doubtful; see the notes after them.", "values": {"formation_energy_eV_per_atom": -1.568, "energy_above_hull_meV_per_atom": 75, "band_gap_eV": 0.66, "gap_is_direct": false, "least_direct_gap_eV": 0.82, "density_g_per_cm3": 5.72, "volume_Å3_per_atom": 10.36, "magnetic_order": "antiferromagnetic", "kind_of_order_is_decided_in_this_method": true, "net_moment_μB_per_formula_unit": 0.0, "formation_energy_with_spin_orbit_eV_per_atom": -1.576, "band_gap_with_spin_orbit_eV": 0.56, "dimensions_of_bonding": 3, "is_polar": true, "nearest_neighbours_Å": {"Mn–O": 1.89, "Ir–O": 1.92, "Li–O": 2.04}, "neighbours": {"Li1 and Li2": "6 O at 2.04 to 2.20 Å [LiO₆ octahedron, angles 79 to 107°]", "Mn": "6 O (4 at 1.89 and 2 at 1.91 Å) [MnO₆ octahedron, angles 82 to 96°]", "Ir": "6 O (2 at 1.92 and 4 at 1.93 Å) [IrO₆ octahedron, angles 80 to 97°]", "O1, O2 and O3": "1 Mn at 1.89 to 1.91 Å, 1 Ir at 1.92 to 1.93 Å and 2 Li at 2.04 to 2.20 Å"}, "shortest_distances_of_other_pairs_Å": {"Li–Li": 2.65, "Mn–Ir": 2.89, "Li–Mn": 2.95, "Li–Ir": 2.97}, "lowest_mixture_of_other_formulas": [{"formula": "Li2MnO3", "space_group": "C2/m", "share_of_atoms": 0.433, "formation_energy_eV_per_atom": -2.198, "structure_is_from": "the Materials Project"}, {"formula": "LiIr3O8", "space_group": "P2_1/c", "share_of_atoms": 0.4, "formation_energy_eV_per_atom": -1.123, "structure_is_by_analogy": true}, {"formula": "Li4Mn5O12", "space_group": "C2/c", "share_of_atoms": 0.117, "formation_energy_eV_per_atom": -2.07, "structure_is_from": "the Materials Project"}, {"formula": "O2", "share_of_atoms": 0.05}], "energy_above_that_mixture_meV_per_atom": 75}, "structure": {"cell": {"a": 4.91, "b": 8.896, "c": 4.927, "beta": 105.62}, "sites": [["Li", "2a", 0, 0, 0], ["Li", "2a", 0, 0.2981, 0], ["Mn", "2b", 0, 0.8169, 0.5], ["Ir", "2b", 0, 0.4917, 0.5], ["O", "4c", 0.2036, 0.6551, 0.7198], ["O", "4c", 0.2413, 0.9593, 0.7288], ["O", "4c", 0.2514, 0.8449, 0.2726]], "relaxed_in": "r²SCAN+U (U = 1.7 eV on Mn)", "before_relaxation": {"source": "a calculated one from the Open Quantum Materials Database", "space_group": "C2", "cell": {"a": 4.921, "b": 8.814, "c": 4.911, "beta": 107.11}, "sites": [["Li", "2a", 0, 0, 0], ["Li", "2a", 0, 0.2942, 0], ["Mn", "2b", 0, 0.8137, 0.5], ["Ir", "2b", 0, 0.4876, 0.5], ["O", "4c", 0.2191, 0.6509, 0.7267], ["O", "4c", 0.2462, 0.9608, 0.7338], ["O", "4c", 0.2485, 0.8363, 0.2668]]}}, "notes_on_the_results": {"notes": ["Through its 6 O, each Li shares edges with 3 Li, 2 Mn and 2 Ir, and corners with 2 Mn and 2 Ir. Through its 6 O, Mn shares edges with 4 Li and 3 Ir, and corners with 4 Li. Through its 6 O, Ir shares edges with 4 Li and 3 Mn, and corners with 4 Li.", "The relaxed crystal is itself among the listed phases, one from OQMD.", "Occupations of the d shells' natural orbitals, out of 1 for each spin, with U = 1.7 eV on Mn: Mn, majority 0.99, 0.98 × 2, 0.50 × 2 and minority 0.32 × 2, 0.14 × 2, 0.12.", "The crystal has moments on Ir, which has no U, and in our tests on such compounds the gap in r²SCAN+U was typically a third of HSE06's."]}, "run_times": {"relaxation_and_ground_state": ["The learned potential PET-OMat, first guess at the structure, which DFT may not use (10 atoms): 12 s on 4 vCPUs (AMD EPYC).", "r²SCAN+U single point, 13 runs (10 atoms): from 10 s (192 k-points, light settings) to 44 s (96 k-points, spin-polarised) on 4 vCPUs (Intel Xeon), summing to 6.3 min.", "r²SCAN+U single point, 18 runs (spin-polarised): from 9 s (20 atoms, 96 k-points, light settings) to 51 s (20 atoms, 225 k-points) on 16 vCPUs, summing to 6.5 min.", "r²SCAN+U search for the lowest filling of the orbitals (10 atoms, 3×3×3 k-mesh, spin-polarised, light settings): 82 s on 4 vCPUs (Intel Xeon).", "r²SCAN+U relaxation, 3 runs (spin-polarised, 6 steps): from 25 s (20 atoms, 108 k-points) to 33 s (10 atoms, 192 k-points) on 16 vCPUs (Intel Xeon), summing to 85 s.", "r²SCAN+U single point with band energies, 4 runs (20 atoms, spin-polarised): from 20 s (60 k-points, bands at 14 k-points) to 66 s (225 k-points, bands at 173 k-points) on 16 vCPUs (Intel Xeon), summing to 2.7 min.", "r²SCAN+U+SOC single point with band energies (20 atoms, 60 k-points, bands at 14 k-points): 40 s on 16 vCPUs (Intel Xeon).", "Together these used 3.5 vCPU-hours."]}}